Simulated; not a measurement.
{"formula": "Cs2NaCaF6", "space_group": "Fm-3m", "property": "electric field gradients and quadrupole couplings", "method": {"name": "r²SCAN", "program": "dft", "known_error": "In our tests on 74 crystals, none a known magnet or with a U, 83 quadrupole couplings lay typically 10% from the measured ones, but small ones can be far off, and in four salts with nearly degenerate d orbitals Fe's Mössbauer splittings were mostly 1.6 to 3 times too large."}, "notes": ["The gradients are for atoms at rest. Vzz is the tensor's principal value of largest size.", "The gradients are those of the magnetic state, whose order, uneven filling of the orbitals or slight distortion can give a site a gradient or an asymmetry that the structure's symmetry forbids. Where it makes a site's atoms differ, the largest is given.", "The remaining notes are on the crystal's structure and ground state.", "r²SCAN can give a metal moments that are too large, or that the real one lacks, and can choose the wrong order."], "caution": "The crystal's structure or ground state is in some doubt; see the notes after the results.", "values": {"sites": {"Cs": {"Vzz_1e21_V_per_m2": 0.0}, "Na": {"Vzz_1e21_V_per_m2": 0.0}, "Ca": {"Vzz_1e21_V_per_m2": 0.0}, "F": {"Vzz_1e21_V_per_m2": -2.71, "asymmetry": 0.0, "Vzz_axis": "along ⟨100⟩ (along its bonds to Ca and Na)"}}}, "structure": {"cell": {"a": 9.03}, "sites": [["Cs", "8c", 0.25, 0.25, 0.25], ["Na", "4a", 0, 0, 0], ["Ca", "4b", 0.5, 0.5, 0.5], ["F", "24e", 0.2525, 0, 0]], "relaxed_in": "r²SCAN", "starting_structure": "a calculated one from the Alexandria database"}, "ground_state": {"method": "r²SCAN", "program": "dft", "energy_above_hull_meV_per_atom": 75, "magnetic_order": "ferromagnetic", "kind_of_order_is_decided_in_this_method": false}, "notes_on_the_results": {"notes": ["Among the atoms of F, Vzz lies along 3 different directions.", "By Löwdin's projections, F's p orbital along the axis of Vzz holds 1.90 electrons, and the two across it 1.83 each on average. These counts move charge from anions to cations, so they compare only between sites with like neighbours, and to about 0.03 electron. In our tests an imbalance of under 0.2 electron followed the gradient poorly.", "The remaining notes are on the crystal's structure and ground state.", "The magnetic order is undecided, since the lowest states are too close to rank with confidence.", "The crystal's carriers and moments are those of holes in its anions' p bands. A functional without exact exchange spreads such holes too far, and so can a hybrid on the same symmetric structure. A real crystal would probably trap them, on single anions or in bonds between two, and not be a magnetic metal."]}, "run_times": {"this_property": ["r²SCAN single point with electric field gradients, 2 runs (10 atoms, spin-polarised): 26 s (13×13×13 k-mesh) and 28 s (1,024 k-points) on 16 vCPUs (Intel Xeon).", "r²SCAN single point (10 atoms, 8×8×8 k-mesh, spin-polarised): 46 s on 4 vCPUs (Intel Xeon).", "Together these used 17 vCPU-minutes."]}}